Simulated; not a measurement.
{"formula": "Pb7V4O8F18", "space_group": "P2_1/c", "property": "electric field gradients and quadrupole couplings", "method": {"name": "r²SCAN", "program": "dft", "known_error": "In our tests on 74 crystals, 83 quadrupole couplings of various elements lay typically 10% from the measured ones, and within 25% four times in five, though small ones can be far off."}, "notes": ["The gradients are for atoms at rest. Vzz is the tensor's principal value of largest size. A coupling is the size of eQVzz/h, for the isotope's tabulated quadrupole moment Q (Stone, IAEA, INDC(NDS)-0833, 2021). A site's number counts its element's sites in the structure's order.", "Spin–orbit coupling is left out, which can move the gradients at and beside Pb. In our tests it moved some heavy elements' by next to nothing, and Bi's in Bi₂Se₃ by over half.", "We haven't compared a gradient at Pb1, Pb2, Pb3 and Pb4 with measurement, so the known error doesn't cover it.", "The remaining notes are on the crystal's structure and ground state.", "In our tests on thirteen oxides of pentavalent V, the gap in r²SCAN was from 13% narrower than the measured one to 30% wider, and more often wider."], "values": {"sites": {"Pb1": {"Vzz_1e21_V_per_m2": 7.92, "asymmetry": 0.63}, "Pb2": {"Vzz_1e21_V_per_m2": -12.1, "asymmetry": 0.8}, "Pb3": {"Vzz_1e21_V_per_m2": -13.7, "asymmetry": 0.37}, "Pb4": {"Vzz_1e21_V_per_m2": -16.5, "asymmetry": 0.04}, "V1": {"Vzz_1e21_V_per_m2": -5.39, "asymmetry": 0.56, "Vzz_axis": "at 41° to its shortest bond (to O)", "isotope": "51V", "quadrupole_coupling_size_MHz": 6.77, "highest_NQR_line_MHz": 1.4}, "V2": {"Vzz_1e21_V_per_m2": -3.92, "asymmetry": 0.76, "Vzz_axis": "at 43° to its shortest bond (to O)", "isotope": "51V", "quadrupole_coupling_size_MHz": 4.93, "highest_NQR_line_MHz": 0.992}, "O1": {"Vzz_1e21_V_per_m2": 3.26, "asymmetry": 0.77, "isotope": "17O", "quadrupole_coupling_size_MHz": 2.02, "highest_NQR_line_MHz": 0.555}, "O2": {"Vzz_1e21_V_per_m2": -3.8, "asymmetry": 0.46, "isotope": "17O", "quadrupole_coupling_size_MHz": 2.35, "highest_NQR_line_MHz": 0.68}, "O3": {"Vzz_1e21_V_per_m2": 3.6, "asymmetry": 0.78, "isotope": "17O", "quadrupole_coupling_size_MHz": 2.23, "highest_NQR_line_MHz": 0.611}, "O4": {"Vzz_1e21_V_per_m2": 2.06, "asymmetry": 0.3, "isotope": "17O", "quadrupole_coupling_size_MHz": 1.27, "highest_NQR_line_MHz": 0.375}, "F1": {"Vzz_1e21_V_per_m2": 7.2, "asymmetry": 0.43}, "F2": {"Vzz_1e21_V_per_m2": 1.93, "asymmetry": 0.28}, "F3": {"Vzz_1e21_V_per_m2": 7.97, "asymmetry": 0.41}, "F4": {"Vzz_1e21_V_per_m2": 8.43, "asymmetry": 0.25}, "F5": {"Vzz_1e21_V_per_m2": -3.33, "asymmetry": 0.64}, "F6": {"Vzz_1e21_V_per_m2": 5.25, "asymmetry": 0.75}, "F7": {"Vzz_1e21_V_per_m2": 8.32, "asymmetry": 0.24}, "F8": {"Vzz_1e21_V_per_m2": 1.49, "asymmetry": 0.78}, "F9": {"Vzz_1e21_V_per_m2": -5.02, "asymmetry": 0.56}}}, "structure": {"cell": {"a": 10.207, "b": 7.326, "c": 15.872, "beta": 120.02}, "sites": [["Pb", "2a", 0, 0, 0], ["Pb", "4e", 0.0907, 0.0198, 0.6458], ["Pb", "4e", 0.3537, 0.6535, 0.0297], ["Pb", "4e", 0.471, 0.1738, 0.1837], ["V", "4e", 0.1997, 0.5076, 0.7706], ["V", "4e", 0.2395, 0.1393, 0.9054], ["O", "4e", 0.1416, 0.6018, 0.8396], ["O", "4e", 0.17, 0.2394, 0.2999], ["O", "4e", 0.3853, 0.5165, 0.839], ["O", "4e", 0.3989, 0.2384, 0.9768], ["F", "4e", 0.0277, 0.5107, 0.3433], ["F", "4e", 0.0886, 0.659, 0.0038], ["F", "4e", 0.1309, 0.2228, 0.4512], ["F", "4e", 0.1928, 0.6994, 0.6901], ["F", "4e", 0.2134, 0.1464, 0.1589], ["F", "4e", 0.2631, 0.5279, 0.5115], ["F", "4e", 0.3018, 0.5557, 0.3632], ["F", "4e", 0.3405, 0.0172, 0.6546], ["F", "4e", 0.4745, 0.6762, 0.6733]], "relaxed_in": "r²SCAN", "starting_structure": "a measured one from the Crystallography Open Database"}, "ground_state": {"method": "r²SCAN", "program": "dft", "energy_above_hull_meV_per_atom": 0, "magnetic_order": "none"}, "notes_on_the_results": {"notes": ["By Löwdin's projections, V1's d orbitals hold 3.17 electrons, and dxy + dx²−y² − (dxz + dyz)/2 − dz² is −0.23, with z along the axis of Vzz; V2's d orbitals hold 3.11 electrons, and dxy + dx²−y² − (dxz + dyz)/2 − dz² is −0.18, with z along the axis of Vzz. These counts move charge from anions to cations, so they compare only between sites with like neighbours, and to about 0.03 electron. A positive imbalance makes Vzz more positive, but uneven p orbitals, which aren't counted, often outweigh it."]}, "run_times": {"this_property": ["r²SCAN single point with electric field gradients (74 atoms, 50 k-points): 82 s on 16 vCPUs (Intel Xeon).", "r²SCAN single point (74 atoms, 50 k-points): 2.6 min on 16 vCPUs (Intel Xeon).", "Together these used 63 vCPU-minutes."]}}